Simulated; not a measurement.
{"formula": "Li2La2Ge3", "space_group": "Cmcm", "property": "optical response and colour of a metal", "method": {"name": "r²SCAN", "program": "dft", "known_error": "In our tests on 21 metals, its reflectance near 633 nm missed the measured one by 4 percentage points in the median, but by 19 to 28 in copper, TiN and AuAl₂, and in an earlier test by 38 in VN."}, "notes": ["The spectrum is that of independent particles, without local fields or spin–orbit coupling. The free electrons' damping isn't calculated, but taken as 0.1 eV. The transitions between bands are smeared by 0.1 eV, and their lifetimes, which would smooth peaks and dips, are left out.", "A reflectance is a flat surface's at normal incidence, and the colour is that of its mirror reflection in daylight. They and ε are means over polarisations. The film is free-standing and has that mean ε, and the sunlight is AM1.5G. The sphere is far smaller than the wavelength, and a value for a range is a mean over photon energy. The dip is the lowest clear local minimum from 390 to 750 nm, and its place is only rough.", "r²SCAN misplaces the f levels of La, so the transitions from or to them are unreliable.", "The lowest plasmon is taken as the first energy at which ε₁ rises through zero with an ε₂ under 2, or under 5 if that zero is sharp. The strongest peak of energy loss can lie far higher. Over 8 eV ε₁ often grazes zero, so the plasmon can be many eV wide, and another zero could have counted. Its energy hasn't been tested against measurement."], "values": {"unscreened_plasma_energy_of_free_electrons_eV": 1.71, "least_unscreened_plasma_energy_over_polarisations_eV": 1.16, "polarisation_of_plasmon_and_onset": "along c", "lowest_plasmon_eV": 13.48, "interband_onset_eV": null, "reflectance_percent": {"450 nm": 46, "550 nm": 48, "633 nm": 46, "650 nm": 45}, "permittivity_at_633_nm": {"ε1": 11, "ε2": 17}, "dip_in_reflectance": {"wavelength_nm": 490, "reflectance_percent": 44}, "interband_ε2": {"0.5 eV": 34, "0.75 eV": 20, "1 eV": 14, "1.25 eV": 13, "1.5 eV": 15, "2 eV": 18, "3 eV": 17, "5 eV": 9.1}, "colour_CIELAB": {"L*": 74, "a*": 0, "b*": 1, "C*": 1}, "sunlight_absorbed_by_an_opaque_piece_percent": 54, "daylight_through_a_10_nm_film_percent": 25, "width_of_hyperbolic_range_eV": 0.0, "absorption_of_a_small_sphere_in_water_um2_per_um3": {"400 to 700 nm": 11, "700 to 1350 nm": 5.1}, "mean_interband_ε2_from_800_to_2500_nm": 17}, "structure": {"cell": {"a": 4.548, "b": 19.033, "c": 7.036}, "sites": [["Li", "8f", 0, 0.1896, 0.0616], ["La", "4c", 0, 0.3399, 0.25], ["La", "4c", 0, 0.5523, 0.25], ["Ge", "4c", 0, 0.72, 0.25], ["Ge", "8f", 0, 0.0604, 0.5709]], "relaxed_in": "r²SCAN", "starting_structure": "a measured one from the Crystallography Open Database"}, "ground_state": {"method": "r²SCAN", "program": "dft", "energy_above_hull_meV_per_atom": 0, "magnetic_order": "none"}, "notes_on_the_results": {"notes": ["The free electrons' plasma energy is 1.71 eV (1.9 along a, 1.2 along b and 2.0 along c). The plasmon is given for light polarised along c, where the crystal conducts best. That polarisation's ε₁ first rises through zero at 0.68 eV, but with an ε₂ of 19 that is too damped to count as a plasmon. The lowest zero that is sharp, or has little loss, is the plasmon at 13.48 eV.", "Up to 8 eV, the mean ε₂ of the transitions between bands has a local peak of 19 at 2.2 eV. For light polarised along c, the ε₂ of the transitions between bands is already over 1 at 0.3 eV, the lowest energy that is looked at, so no onset is given. A clear window, in which it stays under 1 just above the plasmon, is looked for only where the plasmon lies under 5 eV.", "At 633 nm, by axis, ε is 8.7 + 12i along a, 9.5 + 23i along b and 16 + 17i along c. Depending on the polarisation, it reflects 39% along a, 52% along b and 46% along c, a contrast of 12 points by the unrounded values.", "The absorption of a small sphere of it in water has no strong, clear peak between 0.5 and 5 eV, but rises to 57 μm² per μm³ by 5 eV. The sphere's plasmon needs ε₁ near −3.5 and a small ε₂.", "From 3.78 eV to 4.85 eV, ε₁ is negative for one polarisation and positive for another, and that is the widest of several such stretches. But to count as hyperbolic it has to be larger in size than ε₂ in both, and no such range is 0.05 eV wide. Within that stretch it comes nearest at 4.28 eV, where ε is 1.7 + 9.8i along a, 0.32 + 13i along b and −3.6 + 10i along c."]}, "run_times": {"this_property": ["r²SCAN single point with independent-particle optics (14 atoms, 240 k-points, 135 empty bands): 38 min on 16 vCPUs (AMD EPYC)."]}}